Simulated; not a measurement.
{"formula": "Cu2TiTe3", "space_group": "C2/m", "property": "core-level shift in X-ray photoemission", "of": {"line": "Te 3d", "reference": "NiTe₂, in space group 164"}, "method": {"name": "r²SCAN without spin–orbit coupling, with a core electron lifted to the Fermi level on one atom in a supercell of 72 atoms, and the valence electrons relaxed (ΔSCF). Our own script subtracts the reference crystal's result", "program": "VASP 6.6.1", "known_error": "In our tests on 43 lines of metals it missed the measured shifts by 0.3 eV on average, and Pd's and Pt's in intermetallics were about 0.6 too high."}, "notes": ["The sites of Te are numbered as the structure lists them, and a value without a site is the mean over its atoms.", "A positive shift is a higher binding energy than the reference's. The initial-state part is from the level's depth in the ground state, and the screening part is positive where the hole is screened less well than in the reference. Satellites, vibrations and surfaces are left out.", "The level's depth is from the crystal's own cell, and the screening part from two runs of the supercell with the same settings, with the hole and without. There the hole's atom is a species of its own, and the others may have softer PAW files.", "The reference was calculated at its measured structure.", "The remaining notes are on the crystal's structure and ground state.", "r²SCAN puts Cu's and Ag's filled d levels too high, so such a compound's gap is typically 0.6 to 1.1 eV too narrow, and can close."], "values": {"binding_energy_from_the_fermi_level_eV": 572.71, "binding_energy_shift_eV": 0.09, "initial_state_part_eV": -0.58, "screening_part_eV": 0.67, "binding_energy_from_the_fermi_level_by_site_eV": {"Te1": 572.57, "Te2": 572.98, "Te3": 572.56}, "binding_energy_shift_by_site_eV": {"Te1": -0.05, "Te2": 0.36, "Te3": -0.06}, "initial_state_part_by_site_eV": {"Te1": -0.72, "Te2": -0.27, "Te3": -0.76}, "screening_part_by_site_eV": {"Te1": 0.67, "Te2": 0.63, "Te3": 0.7}, "counted_from": "the Fermi level", "reference_counted_from": "the Fermi level"}, "structure": {"cell": {"a": 19.987, "b": 4.003, "c": 7.179, "beta": 97.69}, "sites": [["Cu", "4i", 0.0456, 0, 0.1521], ["Cu", "4i", 0.2852, 0, 0.575], ["Ti", "4i", 0.3537, 0, 0.9393], ["Te", "4i", 0.0859, 0, 0.8317], ["Te", "4i", 0.2481, 0, 0.2117], ["Te", "4i", 0.4158, 0, 0.6369]], "relaxed_in": "r²SCAN", "starting_structure": "a measured one from the Crystallography Open Database"}, "ground_state": {"method": "r²SCAN", "program": "our DFT code", "energy_above_hull_meV_per_atom": 0, "magnetic_order": "none"}, "notes_on_the_results": {"notes": ["The remaining notes are on the crystal's structure and ground state.", "Spin–orbit coupling takes the ground state's density of states at the Fermi level from 0.03 to 0.06 per eV per atom."]}, "run_times": {"this_property": ["VASP, r²SCAN ground state with its core levels, 2 runs: 87 s (3 atoms, 3,757 k-points) and 5.1 min (12 atoms, 360 k-points) on 16 vCPUs (AMD EPYC).", "VASP, r²SCAN ΔSCF core-level binding energy from a ground state and a core-hole run, 4 runs: from 10 min (54 atoms, 25 k-points) to 44 min (72 atoms, 16 k-points) on 16 vCPUs, summing to 2.1 h.", "Together these used 36 vCPU-hours.", "Its runs, timed or not, include those on its reference."]}}